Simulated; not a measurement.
{"formula": "C4H12Cl4FeP", "space_group": "P6_3mc", "property": "orbital make-up of the electronic states", "method": {"name": "r²SCAN+rVV10, with Löwdin's projections of the states", "program": "our DFT code", "known_error": "In our tests on 61 crystals, our DFT code and VASP agreed within 0.05 eV on a centre and 1 point on a share nine times in ten, but another choice of orbitals often changes a share by 10 to 60% of itself, and typically moves a centre by 0.1 eV, or by 0.3 for an early metal's d and 0.7 for a metal's p."}, "notes": ["Our DFT code projects the states on free atoms' orbitals, made orthogonal by Löwdin's method, and our own script averages over energy, so counts and shares are approximate.", "A shell's centre is the mean energy of the middle 80% of its filled states, over all its element's atoms, and its marks are the means around their 10% and 90% points. Its count includes its share of the bonds, so a formally empty shell has one too.", "Energies are from the valence-band top, and states are counted down to −12 eV, or −17 for C 2p, P 3p and Cl 3p. A shell may have gaps between its marks, so its centre is a mean and needn't be a level. Weight in a distant band can pull a mark far out, and the centre too.", "The shares of the highest filled and the lowest empty state are means over any states that are degenerate with them. Those within 0.3 eV can differ, since a flatter band nearby can outweigh that state.", "The rest of the states lies in shells that aren't named, such as most elements' outer s, or in no orbital, as between the atoms. Most metals' empty p shells aren't projected on, so their neighbours' counts and shares take in part of that weight.", "The remaining notes are on the crystal's structure and ground state.", "Without a U, the gap in r²SCAN+rVV10 of a compound with moments on an open d shell can be several times too narrow.", "r²SCAN+rVV10 can choose the wrong magnetic order, or give one to a crystal that really has none."], "values": {"filled_shells": {"Fe 3d": {"electrons_per_atom": 6.0, "centre_eV": -3.43, "lower_mark_eV": -4.4, "upper_mark_eV": -0.6}, "C 2p": {"electrons_per_atom": 3.6, "centre_eV": -3.94, "lower_mark_eV": null, "upper_mark_eV": -2.4}, "P 3p": {"electrons_per_atom": 2.5, "centre_eV": null, "lower_mark_eV": null, "upper_mark_eV": -2.5}, "H 1s": {"electrons_per_atom": 0.7, "centre_eV": -4.98, "lower_mark_eV": -11.5, "upper_mark_eV": -2.8}, "Cl 3p": {"electrons_per_atom": 5.6, "centre_eV": -1.41, "lower_mark_eV": -3.3, "upper_mark_eV": -0.3}}, "shares_within_0.3_eV_of_the_valence_band_top_percent": {"Cl 3p": 79, "Fe 3d": 19, "C 2p": 1, "the rest": 1}, "shares_within_0.3_eV_of_the_conduction_band_bottom_percent": {"Fe 3d": 83, "Cl 3p": 16, "the rest": 1}, "shares_of_the_highest_filled_state_percent": {"Cl 3p": 80, "Fe 3d": 18, "C 2p": 1, "the rest": 1}, "shares_of_the_lowest_empty_state_percent": {"Fe 3d": 84, "Cl 3p": 14, "the rest": 2}}, "structure": {"cell": {"a": 7.472, "c": 12.114}, "sites": [["Fe", "2a", 0, 0, -0.0035], ["C", "2b", "1/3", "2/3", 0.0951], ["C", "6c", 0.4635, 0.5365, 0.2914], ["P", "2b", "1/3", "2/3", 0.2425], ["H", "6c", 0.2537, 0.7463, 0.0658], ["H", "6c", 0.4632, 0.5368, 0.3814], ["H", "12d", -0.0051, 0.3779, 0.2608], ["Cl", "2a", 0, 0, 0.3148], ["Cl", "6c", 0.1611, 0.8389, 0.5542]], "relaxed_in": "r²SCAN+rVV10", "starting_structure": "a calculated one from the Materials Project"}, "ground_state": {"method": "r²SCAN+rVV10", "program": "our DFT code", "energy_above_hull_meV_per_atom": 0, "magnetic_order": "antiferromagnetic"}, "notes_on_the_results": {"notes": ["Part of P 3p lies far down, among the s bands, which pull its lower mark down to −12.0 eV, and can pull its centre too, which comes out at −5.76 eV, so neither is given as a value.", "Part of C 2p lies far down, among the s bands, which pull its lower mark down to −5.9 eV, so that isn't given as a value."]}, "run_times": {"this_property": ["Our DFT code, r²SCAN+rVV10 single point with density of states (88 atoms, 36 k-points, 200-point k-mesh for the density of states, spin-polarised): 7.8 min on 16 vCPUs (AMD EPYC)."]}}